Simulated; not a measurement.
{"formula": "InGaF4", "space_group": "C2/c", "property": "band gap", "method": {"name": "HSE06, without phonons or spin–orbit coupling, but for the values that name the coupling", "program": "dft", "known_error": "In our tests on 31 oxides and halides of Zn, Cd, Ga, In, Ge, Sn or Sb, HSE06's gap was nearly always narrower than the measured one, by 0.55 eV on average."}, "notes": ["Coordinates of k are in the reciprocal axes of the conventional cell."], "values": {"band_gap_eV": 2.87, "gap_type": "direct", "valence_top_at": "zone-boundary point k = (1, 0, 0)", "conduction_bottom_at": "zone-boundary point k = (1, 0, 0)", "least_direct_gap_eV": 2.87, "band_gap_with_spin_orbit_eV": 2.86}, "structure": {"cell": {"a": 13.333, "b": 5.036, "c": 5.349, "beta": 108.03}, "sites": [["In", "4e", 0, 0.2327, 0.25], ["Ga", "4c", 0.25, 0.25, 0], ["F", "8f", 0.1131, 0.3744, 0.9171], ["F", "8f", 0.2107, 0.0458, 0.6795]], "relaxed_in": "r²SCAN", "starting_structure": "a calculated one from the Open Quantum Materials Database"}, "ground_state": {"method": "r²SCAN", "program": "dft", "energy_above_hull_meV_per_atom": 0, "band_gap_eV": 2.32, "magnetic_order": "none"}, "notes_on_the_results": {"notes": ["The gap with spin–orbit coupling is HSE06's, less the 0.01 eV that the coupling takes from the gap in r²SCAN on this structure."]}, "run_times": {"this_property": ["HSE06 single point with band energies (12 atoms, 60 k-points, bands at 3 k-points): 26 s on 16 vCPUs (AMD EPYC).", "r²SCAN+SOC single point with band energies (12 atoms, 60 k-points, with a search for the band edges over many further k-points): 11 s on 16 vCPUs (AMD EPYC).", "Together these used 9.9 vCPU-minutes.", "Of these, the runs added for a study of the band edges with spin–orbit coupling (methods run: r²SCAN+SOC) used 2.9 vCPU-minutes.", "A calculation may also rest on runs that weren't added for it."]}}